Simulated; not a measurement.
{"formula": "La2Pt4Ga3Sn", "space_group": "P-4m2", "property": "Bader charges", "method": {"name": "r²SCAN, with Bader's analysis of the density", "program": "our DFT code", "known_error": "In our tests on over 100 crystals, our DFT code's and VASP's mean charges of an element differed by 0.01 e in the median, and by about 0.3 e at most, in perchlorates, where our DFT code's match a calculation with all the electrons."}, "notes": ["Sites are numbered by element in the order of the structure's list, and are given only where an element's atoms differ by 0.05 e or more.", "A Bader charge is not an oxidation state: in a salt it's usually smaller, and in an alloy it also counts how the atoms share the space.", "Our own script averages the atoms' charges, and gives any maximum of the density on a bond between two like atoms of a non-metal or metalloid to those atoms.", "Electrons between the atoms, as in an electride, count as an atom's unless the density has a maximum there.", "The values leave out spin–orbit coupling."], "structure": {"cell": {"a": 4.434, "c": 10.333}, "sites": [["La", "2g", 0, 0.5, 0.2446], ["Pt", "1a", 0, 0, 0], ["Pt", "1b", 0.5, 0.5, 0], ["Pt", "2g", 0, 0.5, 0.6395], ["Ga", "1c", 0.5, 0.5, 0.5], ["Ga", "2g", 0, 0.5, 0.8791], ["Sn", "1d", 0, 0, 0.5]], "relaxed_in": "r²SCAN", "starting_structure": "a calculated one from the Alexandria database"}, "values": {"mean_charges_e": {"La": 1.68, "Pt": -1.3, "Ga": 0.45, "Sn": 0.48}, "charges_of_unlike_sites_e": {"Pt1": -1.05, "Pt2": -1.05, "Pt3": -1.55, "Ga1": 0.38, "Ga2": 0.49}, "mean_basin_volumes_Å3": {"La": 21.4, "Pt": 24.6, "Ga": 14.2, "Sn": 19.0}}, "ground_state": {"method": "r²SCAN", "program": "our DFT code", "energy_above_hull_meV_per_atom": 5, "magnetic_order": "none"}, "run_times": {"this_property": ["Our DFT code, r²SCAN single point with Bader charges (10 atoms, 432 k-points): 48 s on 4 vCPUs (AMD EPYC)."]}}